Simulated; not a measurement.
{"film": "amorphous In–Zn oxide (In:Zn = 1:5)", "defect": "one added F", "series": "Added F atoms in amorphous In–Zn oxide (In:Zn = 1:5), from site to site", "method": "Plane-wave PAW DFT in our DFT code, at the one k-point (¼, ¼, ¼) and at the film's own fixed lattice. r²SCAN found the structures, with the middle of a smooth cutoff at 330 eV in the searches and then at 540 eV. HSE06, DD-PBE0 and HISS are single points at those structures, at 510 eV. DD-PBE0 has 1/ε∞ = 0.253 of exact exchange, by the film's calculated ε∞, and HISS is a double range-separated hybrid. An even number of electrons was relaxed without spin, and then tested for a lower magnetic state in r²SCAN, but not in the hybrids. \"HSE06, relaxed\" is no single point, but has each structure converged again in HSE06. At each charge DFT relaxed starting structures about the site. Where a first round of those gave a form of the wanted sort, with an even number of electrons, a learned potential proposed more. The lowest form of that sort was taken, which needn't be the lowest in the cell. Where hops were searched, it then settled, step by step, into any lower minimum that it reaches with its charge kept, either over less than 0.2 eV or, if that minimum is no hop away, by a way no higher than its lowest hop. The film wasn't annealed about it. Only the ion F⁻ was searched, between the film's atoms or in the place of an O that it pushes out. The first starts lay within about 3.5 Å of the chosen O, and were followed wherever they relaxed to. A formation energy has the Fermi level at the same method's conduction edge, counts F from ½F₂ at rest, and has Kumagai and Oba's correction for a charge's images. The edges are from a 2×2×2 mesh through Γ. Electrons that spread over more than a quarter of the atoms are the band's, and give no value. Atoms' charges and spins, lengths and harmonic wavenumbers are r²SCAN's, the last with all but the defect's own atoms held. A free energy adds the ideal gases, those atoms' modes and an O₂'s spin states, less the chosen O's three modes for each O of the film that those atoms include or replace, and no other change in the film's vibrations or edges. To see whether the glass itself had relaxed, each of r²SCAN's forms was undone and relaxed, which can miss a gain. A form one hop away wasn't, and may include one. It's the end of a hop that was recorded, and others may end lower. In, Ga and Zn count as bonded to O, F or N within 2.65, 2.35 and 2.5 Å, and to Cl within 0.35 more. Two anions are bonded within 2.1 Å, or 2.3 with Cl. A metal's count of O leaves out an added O₂. Its bond to O is broken or made if it passes that length by 0.15 Å on both sides. Coordinates are in Å from the middle of the defect's anions, or from the O that has most of a lone hole, as are a form's distances to the chosen site and to other forms. The film's change leaves out any atom that is added or taken out, with its bonds.", "film's_making": "The film is modelled by 6 cubic, periodic and stoichiometric cells of 150 atoms, with no surface and no hydrogen of their own. A learned potential cooled each from a melt, at 30 K/ps from 1,900 to 700 K, at no pressure. Most compositions were cooled more slowly, but those like this one then tend to crystallise. 2 more of this film's cells were dropped for beginning to crystallise. r²SCAN relaxed the cells to zero pressure, though a cube keeps a shear stress of about 1 GPa, and aged them: it put a vacancy (neutral, and +2) or a proton at each O, or a hydride beside each metal atom, relaxed, undid that and relaxed again, and kept any form that was over 0.04 eV lower with no O–O or metal–metal bond. A wider search can still find lower ones. A sputtered or ALD film isn't made so, and its structure may differ.", "known_errors": "At 30 sites of ten such defects in three compositions, r²SCAN's search was repeated with up to twice the starts and other random shakes. Of their 55 forms, 51 kept their energy within 0.05 eV. The other four differed by 0.3 to 0.5 eV (20 to 35% of r²SCAN's mean gap), two each way, so a search can miss a lower form. In cells four times as large, relaxed again in r²SCAN at the lower cutoff and with no new search, 55 formation energies moved by 0.13 eV, and 39 levels by 0.12 (root mean squares; both about 9% of that gap). Those of charged added O, of two holes and of two trapped electrons moved by up to 0.5. At the same structures, 16 r²SCAN levels differed in VASP by 0.04 eV, and 47 formation energies by 0.08 (root mean squares; 3 and 6% of that gap).", "lab_check": "No energy or level of this defect in an amorphous film was compared with a measurement, so those and their trends with composition are unchecked. In crystals, the enthalpies of making ZnF₂ and GaF₃ from their metals' oxides and F₂, with O₂ given off, were compared with measured ones, at 298 K and with r²SCAN's harmonic modes. HSE06's were 2.5% off (0.05 eV for each F; a root mean square), within our bar of 0.2 eV, r²SCAN's and DD-PBE0's 3%, and HISS's 6%. HSE06's gap of amorphous InGaZnO₄ is 21% under measured ones, and DD-PBE0's and HISS's are 8 to 9% over.", "cell": {"atoms": "In12 Zn60 O78", "side_Å": 12.29, "film's_density_g/cm³": 5.92}, "site": "cell 4, site 115, an O that was chosen at random, apart from its cell's others", "cell's_gap_eV": {"r²SCAN": 0.86, "HSE06": 1.97, "DD-PBE0": 2.69, "HISS": 2.86, "HSE06, relaxed": 2.02}, "calculated_static_permittivity_in_the_correction": 12.1, "charges": [{"charge": "−1", "starting_structures": "45", "it_is": "a fluoride ion", "its_anions": [{"atom": "F", "its_metals_(and_how_many_O_each_has)": "Zn at 2.10 Å (3 O), In at 2.21 Å (5 O), In at 2.28 Å (5 O)", "Bader_charge_e": -0.8}], "from_the_chosen_site_Å": 4.54, "film's_change": {"furthest_move": "Zn by 0.46 Å", "bonds_broken": "1 Zn–O"}, "atoms_within_3.5_Å_xyz": "F 0.00 0.00 0.00; Zn 0.15 1.40 -1.56; In -0.75 0.49 2.02; In 2.25 -0.27 0.24; Zn -2.19 -0.71 -1.00; O 1.39 -2.25 0.22; O -1.21 0.28 -2.38; O -2.55 0.23 0.81; O 1.99 0.88 -1.57; O -0.06 2.35 1.33; O 1.49 -0.20 2.33; Zn -0.38 -2.66 1.02; O -0.98 -1.60 2.59; O -2.22 -2.34 0.09; Zn -0.10 -1.07 -3.31", "its_own_atoms'_wavenumbers_cm⁻¹": [356, 304, 230], "formation_energy_eV": {"r²SCAN": -3.25, "HSE06": -3.25, "DD-PBE0": -3.59, "HISS": -4.07, "HSE06, relaxed": -3.27}, "of_which_the_images'_correction_in_r²SCAN_eV": 0.12, "to_add_for_a_free_energy_eV": {"against": "1 bar of F₂", "100 °C": 0.33, "250 °C": 0.46}}], "note_on_the_runs": "A run of rough relaxations has up to four, with the time of all and the steps of the longest.", "run_times": ["rough r²SCAN relaxations of a search, in our DFT code, 13 runs (150 to 151 atoms): 95 to 1,057 s each on 4 vCPUs (AMD EPYC, Intel Xeon).", "relaxations with a learned potential, and not DFT (151 atoms): 6 s on one shared H100.", "r²SCAN relaxation and single point, in our DFT code (151 atoms): 342 s on 8 vCPUs (Intel Xeon).", "single points in HSE06, DD-PBE0, HISS, with the search for lower states, in our DFT code (151 atoms): 41 s on one H100.", "HSE06 relaxation and single point, in our DFT code (151 atoms): 26 s on one H100.", "r²SCAN force constants by finite differences, in our DFT code, 2 runs (150 to 151 atoms): 297 to 511 s each on 8 vCPUs (Intel Xeon).", "the molecule F₂ in each method, with its modes, in our DFT code (2 atoms): 143 s on 8 vCPUs (AMD EPYC).", "rough r²SCAN relaxations of a search, in our DFT code (150 atoms): 9 s on one H200.", "r²SCAN relaxation and single point, in our DFT code (150 atoms): 10 s on one H200.", "single points in HSE06, DD-PBE0, HISS, with the search for lower states, in our DFT code (150 atoms): 34 s on one H200.", "HSE06 relaxation and single point, in our DFT code (150 atoms): 20 s on one H200.", "single points in r²SCAN, HSE06, DD-PBE0, HISS, with the search for lower states, in our DFT code (150 atoms): 89 s on one H200.", "single points in HSE06, with the search for lower states, in our DFT code (150 atoms): 38 s on one H200."]}